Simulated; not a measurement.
{"formula": "CaAgAuAl2", "space_group": "Imm2", "property": "optical response and colour of a metal", "method": {"name": "r²SCAN", "program": "dft", "known_error": "In our tests on 21 metals, its reflectance near 633 nm missed the measured one by 4 percentage points in the median, but by 19 to 28 in copper, TiN and AuAl₂, and in an earlier test by 38 in VN."}, "notes": ["The spectrum is that of independent particles, without local fields or spin–orbit coupling. The free electrons' damping isn't calculated, but taken as 0.1 eV. The transitions between bands are smeared by 0.1 eV, and their lifetimes, which would smooth peaks and dips, are left out.", "A reflectance is a flat surface's at normal incidence, and the colour is that of its mirror reflection in daylight. They and ε are means over polarisations. The film is free-standing and has that mean ε, and the sunlight is AM1.5G. The sphere is far smaller than the wavelength, and a value for a range is a mean over photon energy.", "r²SCAN puts the filled d bands of Ag and Au too high, so any transitions from them begin too low, in a true metal by some tenths of an eV.", "The lowest plasmon is taken as the first energy at which ε₁ rises through zero with an ε₂ under 2, or under 5 if that zero is sharp. The strongest peak of energy loss can lie far higher. Over 8 eV ε₁ often grazes zero, so the plasmon can be many eV wide, and another zero could have counted. Its energy hasn't been tested against measurement."], "structure": {"cell": {"a": 4.036, "b": 4.329, "c": 11.739}, "sites": [["Ca", "2a", 0, 0, 0], ["Ag", "2b", 0, 0.5, 0.2498], ["Au", "2a", 0, 0, 0.4046], ["Al", "2a", 0, 0, 0.6168], ["Al", "2b", 0, 0.5, 0.7585]], "relaxed_in": "r²SCAN", "starting_structure": "a calculated one from the Alexandria database"}, "values": {"unscreened_plasma_energy_of_free_electrons_eV": 6.31, "least_unscreened_plasma_energy_over_polarisations_eV": 5.47, "polarisation_of_plasmon_and_onset": "along a", "lowest_plasmon_eV": 11.39, "interband_onset_eV": null, "reflectance_percent": {"450 nm": 57, "550 nm": 68, "633 nm": 71, "650 nm": 71}, "permittivity_at_633_nm": {"ε1": -13, "ε2": 14}, "interband_ε2": {"0.5 eV": 65, "0.75 eV": 29, "1 eV": 18, "1.25 eV": 15, "1.5 eV": 16, "2 eV": 13, "3 eV": 7.9, "5 eV": 4.8}, "plasmonic_quality_−ε1/ε2_at_633_nm": 0.92, "colour_CIELAB": {"L*": 85, "a*": 1, "b*": 9, "C*": 9}, "sunlight_absorbed_by_an_opaque_piece_percent": 30, "daylight_through_a_10_nm_film_percent": 34, "width_of_hyperbolic_range_eV": 0.0, "absorption_of_a_small_sphere_in_water_um2_per_um3": {"400 to 700 nm": 23, "700 to 1350 nm": 5.1}, "mean_interband_ε2_from_800_to_2500_nm": 25}, "ground_state": {"method": "r²SCAN", "program": "dft", "energy_above_hull_meV_per_atom": 99, "magnetic_order": "none"}, "notes_on_the_results": {"notes": ["The free electrons' plasma energy is 6.31 eV (6.9 along a, 5.5 along b and 6.5 along c). The plasmon is given for light polarised along a, where the crystal conducts best. With the transitions between bands, the lowest plasmon lies at 11.39 eV, where that polarisation's ε₁ rises through zero and ε₂, with the free electrons' part, is 1.0.", "Up to 8 eV, the mean ε₂ of the transitions between bands has a local peak of 19 at 1.7 eV. For light polarised along a, the ε₂ of the transitions between bands is already over 1 at 0.3 eV, the lowest energy that is looked at, so no onset is given. A clear window, in which it stays under 1 just above the plasmon, is looked for only where the plasmon lies under 5 eV.", "At 633 nm, by axis, ε is −20 + 11i along a, −6.0 + 20i along b and −13 + 13i along c. Depending on the polarisation, it reflects 82% along a, 60% along b and 72% along c, a contrast of 22 points.", "Between 0.5 and 5 eV, a small sphere of it in water absorbs with its most prominent peak at 3.16 eV, where its cross-section for each volume is 54 μm² per μm³ and ε is −3.8 + 4.4i for the polarisation that absorbs most. By 5 eV that cross-section has risen further, to 106. The sphere's plasmon needs ε₁ near −3.5 and a small ε₂.", "From 1.57 eV to 1.79 eV, ε₁ is negative for one polarisation and positive for another. But to count as hyperbolic it has to be larger in size than ε₂ in both, and no such range is 0.05 eV wide. Within that stretch it comes nearest at 1.68 eV, where ε is −24 + 24i along a, 3.1 + 18i along b and −13 + 18i along c."]}, "run_times": {"this_property": ["r²SCAN single point with independent-particle optics (5 atoms, 576 k-points, 64 bands, k·p interpolation between the k-points): 98 s on 4 vCPUs (Intel Xeon)."]}}